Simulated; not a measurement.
{"formula": "CaMgMnF6", "space_group": "P-31c", "property": "relaxed structure and formation energy", "method": {"name": "r²SCAN+U (U = 1.7 eV on Mn)", "program": "dft", "known_error": "On oxides and halides with a U in our tests, it missed measured formation enthalpies by 0.03 eV per atom and volumes by 1% on average. Its competing phases and elements may have used one too. Put on one zero, their energies agreed within 0.13 meV per atom in nine of ten, but about one magnetic run in fifty ended in another state."}, "notes": ["A learned potential took the relaxation's first steps, and DFT finished it. No distortion of lower symmetry was looked for, except any that an order of spins or orbitals brings, so the crystal may be unstable against one.", "The hull is built from a list of measured and predicted phases of these elements, in the same method. Most of those were relaxed by a learned potential and then loosely by DFT, which in a few left the potential's cell as it was.", "The energies of the metals with a U, and of O₂, F₂ and Cl₂, each have a shift that is fitted to measured formation enthalpies.", "In our tests on fluorides of Cr and Co, the method favoured the metal's higher valence by about 0.2 eV per metal atom, which bears on the energy above the hull.", "Through its 6 F, Ca shares edges with 3 Mg, and corners with 6 Mn. Through its 6 F, Mg shares edges with 3 Ca, and corners with 6 Mn. Through its 6 F, Mn shares corners with 6 Ca and 6 Mg.", "The formation energy is relative to fcc Ca, hcp Mg, Mn's fitted energy and F₂'s fitted energy.", "Our list of phases has no other structure of this formula, so none was compared.", "In our tests on five chlorides and bromides, the gap in r²SCAN with a U was up to 1.5 eV too narrow. We have tested no fluoride, whose gap may be several eV too narrow.", "r²SCAN+U can choose the wrong magnetic order, or give one to a crystal that really has none."], "caution": "Some of these results are doubtful; see the notes after them.", "values": {"formation_energy_eV_per_atom": -3.612, "energy_above_hull_meV_per_atom": 75, "band_gap_eV": 4.94, "gap_is_direct": true, "least_direct_gap_eV": 4.94, "density_g_per_cm3": 3.38, "volume_Å3_per_atom": 12.75, "magnetic_order": "antiferromagnetic", "kind_of_order_is_decided_in_this_method": false, "net_moment_μB_per_formula_unit": 0.0, "dimensions_of_bonding": 3, "is_polar": false, "nearest_neighbours_Å": {"Mg–F": 1.99, "Mn–F": 2.15, "Ca–F": 2.25}, "neighbours": {"Ca": "6 F at 2.25 Å [CaF₆ octahedron, angles 78 to 99°]", "Mg": "6 F at 1.99 Å [MgF₆ octahedron, angles 83 to 94°]", "Mn": "6 F at 2.15 Å [MnF₆ octahedron, angles 85 to 95°]", "F": "1 Mg at 1.99 Å, 1 Mn at 2.15 Å and 1 Ca at 2.25 Å"}, "shortest_distances_of_other_pairs_Å": {"Ca–Mg": 3.16, "Ca–Mn": 3.86, "Mg–Mn": 3.86}, "lowest_mixture_of_other_formulas": [{"formula": "CaF2", "space_group": "Fm-3m", "share_of_atoms": 0.333, "formation_energy_eV_per_atom": -4.259, "structure_is_from": "the Materials Project"}, {"formula": "MgF2", "space_group": "P4_2/mnm", "share_of_atoms": 0.333, "formation_energy_eV_per_atom": -3.849, "structure_is_from": "the Materials Project"}, {"formula": "MnF2", "space_group": "P4_2/mnm", "share_of_atoms": 0.333, "formation_energy_eV_per_atom": -2.953, "structure_is_from": "the Materials Project"}], "energy_above_that_mixture_meV_per_atom": 75}, "structure": {"cell": {"a": 5.465, "c": 8.875}, "sites": [["Ca", "2c", "1/3", "2/3", 0.25], ["Mg", "2d", "2/3", "1/3", 0.25], ["Mn", "2b", 0, 0, 0], ["F", "12i", 0.0364, 0.3509, 0.6285]], "relaxed_in": "r²SCAN+U (U = 1.7 eV on Mn)", "before_relaxation": {"source": "a calculated one from the Alexandria database", "space_group": "P-31c", "cell": {"a": 5.524, "c": 9.063}, "sites": [["Ca", "2c", "1/3", "2/3", 0.25], ["Mg", "2d", "2/3", "1/3", 0.25], ["Mn", "2b", 0, 0, 0], ["F", "12i", 0.0351, 0.3497, 0.6293]]}}, "notes_on_the_results": {"notes": ["The lowest orders that were compared lie within 1 meV per magnetic atom of each other, so in this method the crystal would order only below about 10 K, if at all, unless other pairs of spins couple more strongly.", "The magnetic order is undecided, since the lowest states are too close to rank with confidence.", "The gap depends on the order: in r²SCAN+U and on the same k-points, another state, with a net moment of 5.0 μB per formula unit, has a gap that is 0.34 eV narrower.", "Occupations of the d shells' natural orbitals, out of 1 for each spin, with U = 1.7 eV on Mn: Mn, majority 1.00 × 5 and minority 0.06 × 2, 0.02 × 3.", "The band gap is direct, at Γ. The valence bands are as high at L, to within 0.01 eV."]}, "run_times": {"relaxation_and_ground_state": ["The learned potential PET-OMat, first guess at the structure, which DFT may not use (18 atoms): 12 s on 4 vCPUs (AMD EPYC).", "r²SCAN+U single point, 5 runs (18 atoms, spin-polarised): from 12 s (48 k-points) to 19 s (100 k-points, light settings) on 4 vCPUs (AMD EPYC), summing to 71 s.", "r²SCAN+U single point, 7 runs (spin-polarised): from 10 s (36 atoms, 24 k-points, light settings) to 24 s (72 atoms, 24 k-points, light settings) on 16 vCPUs (AMD EPYC), summing to 1.7 min.", "r²SCAN+U relaxation (18 atoms, 48 k-points, spin-polarised, 6 steps): 10 s on 16 vCPUs (AMD EPYC).", "r²SCAN+U single point with band energies, 2 runs (18 atoms, 245 k-points, spin-polarised): 16 s (bands at 35 k-points) and 23 s (bands at 74 k-points) on 16 vCPUs (AMD EPYC).", "Together these used 46 vCPU-minutes."]}}